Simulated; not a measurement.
{"formula": "K2CdGe2O6", "space_group": "C222_1", "property": "relaxed structure and formation energy", "method": {"name": "r²SCAN", "program": "dft", "known_error": "On oxides and halides in our tests, it missed measured formation enthalpies by 0.07 eV per atom and volumes by 1% on average. Its competing phases and elements may have used any of our builds. Put on one zero, their energies agreed within 0.13 meV per atom in nine of ten, but about one magnetic run in fifty ended in another state."}, "notes": ["A learned potential took the relaxation's first steps, and DFT finished it. No distortion of lower symmetry was looked for, except any that an order of spins or orbitals brings, so the crystal may be unstable against one.", "The hull is built from a list of measured and predicted phases of these elements, in the same method. Most of those were relaxed by a learned potential and then loosely by DFT, which in a few left the potential's cell as it was.", "A label such as O1 counts that element's sites, in the structure's order.", "The formation energy is relative to bcc K, hcp Cd, diamond Ge and O₂ molecules.", "Our list of phases has no other structure of this formula, so none was compared.", "The gap in r²SCAN is typically 20 to 30% too narrow, by our tests."], "values": {"formation_energy_eV_per_atom": -1.813, "energy_above_hull_meV_per_atom": 2, "cohesive_energy_eV_per_atom": 4.32, "band_gap_eV": 3.13, "gap_is_direct": true, "least_direct_gap_eV": 3.13, "density_g_per_cm3": 3.91, "volume_Å3_per_atom": 16.69, "magnetic_order": "none", "dimensions_of_bonding": 3, "is_polar": false, "nearest_neighbours_Å": {"Ge–O": 1.72, "Cd–O": 2.15, "K–O": 2.65}, "neighbours": {"K": "7 O at 2.65 to 3.24 Å [2 more O at 3.63 to 3.64 Å]", "Cd": "4 O (2 at 2.15 and 2 at 2.19 Å) [CdO₄ tetrahedron, angles 96 to 119°]", "Ge": "4 O at 1.72 to 1.81 Å [GeO₄ tetrahedron, angles 106 to 114°]", "O1 and O2": "2 Ge at 1.79 to 1.81 Å (112 to 124° apart) and 2 K at 3.22 Å", "O3": "1 Ge at 1.74 Å, 1 Cd at 2.15 Å (Ge–O–Cd 119°) and 3 K (1 at 2.65, 1 at 2.90 and 1 at 3.24 Å)", "O4": "1 Ge at 1.72 Å, 1 Cd at 2.19 Å (Ge–O–Cd 121°) and 2 K at 2.67 and 2.77 Å"}, "shortest_distances_of_other_pairs_Å": {"Ge–Ge": 3.0, "Cd–Ge": 3.35, "K–Cd": 3.41, "K–Ge": 3.44, "K–K": 3.87}, "lowest_mixture_of_other_formulas": [{"formula": "K2GeO3", "space_group": "Cmce", "share_of_atoms": 0.455, "formation_energy_eV_per_atom": -1.932, "structure_is_by_analogy": true}, {"formula": "Cd2GeO4", "space_group": "Pnma", "share_of_atoms": 0.318, "formation_energy_eV_per_atom": -1.568, "structure_is_from": "the Materials Project"}, {"formula": "K2Ge4O9", "space_group": "P-3c1", "share_of_atoms": 0.227, "formation_energy_eV_per_atom": -1.929}], "energy_above_that_mixture_meV_per_atom": 2}, "structure": {"cell": {"a": 6.478, "b": 10.365, "c": 10.936}, "sites": [["K", "8c", 0.0993, 0.166, 0.0833], ["Cd", "4b", 0, 0.7874, 0.25], ["Ge", "8c", 0.1525, 0.4951, 0.137], ["O", "4a", 0.4955, 0, 0], ["O", "4b", 0, 0.4147, 0.25], ["O", "8c", 0.1423, 0.1068, 0.6038], ["O", "8c", 0.2263, 0.3537, 0.8136]], "relaxed_in": "r²SCAN", "before_relaxation": {"source": "a guess, made by putting other elements into another crystal's structure, and relaxing or resizing it with learned potentials", "space_group": "C222_1", "cell": {"a": 6.447, "b": 10.391, "c": 10.933}, "sites": [["K", "8c", 0.1002, 0.1681, 0.0823], ["Cd", "4b", 0, 0.7882, 0.25], ["Ge", "8c", 0.1526, 0.4962, 0.137], ["O", "4a", 0.4947, 0, 0], ["O", "4b", 0, 0.4156, 0.25], ["O", "8c", 0.1416, 0.1059, 0.6038], ["O", "8c", 0.2268, 0.3527, 0.8145]]}}, "notes_on_the_results": {"notes": ["Through its 4 O, Cd shares corners with 4 Ge. Through its 4 O, Ge shares corners with 2 Cd and 2 Ge (Ge–O–Ge 112 to 124°). That count leaves out K.", "The relaxed crystal is itself among the listed phases, one built by analogy with a form of K₂ZnGe₂O₆.", "No moments survive from a start with parallel spins.", "The band gap is direct, at Γ."]}, "run_times": {"relaxation_and_ground_state": ["The learned potential PET-MAD, first guess at the structure, which DFT may not use (22 atoms): 11 s on 4 vCPUs (AMD EPYC).", "r²SCAN single point, 2 runs (22 atoms): 44 s (32 k-points, spin-polarised) and 62 s (108 k-points) on 4 vCPUs (Intel Xeon).", "r²SCAN relaxation (22 atoms, 32 k-points, 6 steps): 19 s on 16 vCPUs (Intel Xeon).", "r²SCAN single point with band energies (22 atoms, 32 k-points, bands at 54 k-points): 19 s on 16 vCPUs (Intel Xeon).", "r²SCAN single point with band energies (22 atoms, 32 k-points, bands at 4 k-points): 40 s on 4 vCPUs (Intel Xeon).", "Together these used 21 vCPU-minutes."]}}